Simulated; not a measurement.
{"formula": "CaAl2B28", "space_group": "P1", "property": "relaxed structure and formation energy", "method": {"name": "r²SCAN", "program": "dft", "known_error": "On alloys and other crystals with few anions or none in our tests, it missed measured formation enthalpies by 0.05 eV per atom and volumes by 1.5% on average. Its competing phases and elements may have used one too. Put on one zero, their energies agreed within 0.13 meV per atom in nine of ten, but about one magnetic run in fifty ended in another state."}, "notes": ["A learned potential took the relaxation's first steps, and DFT finished it. No distortion of lower symmetry was looked for, except any that an order of spins or orbitals brings, so the crystal may be unstable against one.", "The hull is built from a list of measured and predicted phases of these elements, in the same method. Most of those were relaxed by a learned potential and then loosely by DFT, which in a few left the potential's cell as it was.", "A label such as Ca1 counts that element's sites, in the structure's order.", "The formation energy is relative to fcc Ca, fcc Al and α-rhombohedral B.", "Our list of phases has no other structure of this formula, so none was compared."], "caution": "Some of these results are doubtful; see the notes after them.", "structure": {"cell": {"a": 7.219, "b": 7.221, "c": 10.951, "alpha": 103.19, "beta": 101, "gamma": 111.19}, "sites": [["Ca", "1a", -0.001, 0.001, 0.0027], ["Ca", "1a", 0.2029, 0.4708, 0.2692], ["Al", "1a", 0.5594, 0.1821, 0.6188], ["Al", "1a", 0.5858, 0.4742, 0.8871], ["Al", "1a", 0.6202, 0.7693, 0.153], ["Al", "1a", 0.9386, 0.5248, 0.5815], ["B", "1a", 0.1976, 0.6002, 0.7769], ["B", "1a", 0.1992, 0.2538, 0.4367], ["B", "1a", 0.1993, 0.0945, 0.2757], ["B", "1a", 0.2009, 0.7591, 0.9365], ["B", "1a", 0.2181, 0.1121, 0.5499], ["B", "1a", 0.218, 0.3615, 0.7995], ["B", "1a", 0.2229, 0.615, 0.0527], ["B", "1a", 0.2283, 0.8652, 0.3008], ["B", "1a", 0.2301, 0.3697, 0.9679], ["B", "1a", 0.2387, 0.8718, 0.4673], ["B", "1a", 0.3502, 0.61, 0.9299], ["B", "1a", 0.3564, 0.1122, 0.4258], ["B", "1a", 0.3665, 0.2794, 0.7102], ["B", "1a", 0.3683, 0.6792, 0.6808], ["B", "1a", 0.3722, 0.5211, 0.5263], ["B", "1a", 0.3755, 0.0217, 0.0265], ["B", "1a", 0.3771, 0.1821, 0.1865], ["B", "1a", 0.3782, 0.7884, 0.2145], ["B", "1a", 0.3997, 0.2849, 0.0525], ["B", "1a", 0.4057, 0.7887, 0.551], ["B", "1a", 0.5111, 0.5193, 0.6792], ["B", "1a", 0.5129, 0.0218, 0.1824], ["B", "1a", 0.5584, 0.19, 0.9691], ["B", "1a", 0.5612, 0.9415, 0.7215], ["B", "1a", 0.5627, 0.4445, 0.2221], ["B", "1a", 0.567, 0.6973, 0.4708], ["B", "1a", 0.5668, 0.1792, 0.8095], ["B", "1a", 0.5755, 0.6892, 0.314], ["B", "1a", 0.6158, 0.7812, 0.9607], ["B", "1a", 0.6266, 0.7729, 0.8007], ["B", "1a", 0.6286, 0.0248, 0.0509], ["B", "1a", 0.6279, 0.5267, 0.5514], ["B", "1a", 0.6322, 0.2879, 0.4614], ["B", "1a", 0.6335, 0.2752, 0.3023], ["B", "1a", 0.6774, 0.4439, 0.0928], ["B", "1a", 0.6875, 0.9495, 0.5919], ["B", "1a", 0.7915, 0.1799, 0.2203], ["B", "1a", 0.792, 0.6859, 0.7218], ["B", "1a", 0.8205, 0.6796, 0.0622], ["B", "1a", 0.8182, 0.4449, 0.2459], ["B", "1a", 0.8169, 0.2842, 0.0856], ["B", "1a", 0.8251, 0.1905, 0.5585], ["B", "1a", 0.8205, 0.9488, 0.7466], ["B", "1a", 0.8231, 0.7889, 0.5892], ["B", "1a", 0.8378, 0.3582, 0.8423], ["B", "1a", 0.8415, 0.8555, 0.3467], ["B", "1a", 0.9623, 0.6011, 0.8063], ["B", "1a", 0.9606, 0.0951, 0.305], ["B", "1a", 0.9711, 0.1025, 0.4724], ["B", "1a", 0.9724, 0.6033, 0.9723], ["B", "1a", 0.9722, 0.3529, 0.7235], ["B", "1a", 0.9762, 0.853, 0.2239], ["B", "1a", 0.9922, 0.2121, 0.8363], ["B", "1a", 0.9927, 0.3721, 0.9951], ["B", "1a", 0.9968, 0.7099, 0.3366], ["B", "1a", 1.0004, 0.864, 0.4958]], "relaxed_in": "r²SCAN", "before_relaxation": {"source": "a guess, made by putting other elements into another crystal's structure, and relaxing or resizing it with learned potentials", "space_group": "P1", "cell": {"a": 7.224, "b": 7.241, "c": 10.944, "alpha": 103.25, "beta": 100.85, "gamma": 111.09}, "sites": [["Ca", "1a", 0, 0, 0], ["Ca", "1a", 0.2018, 0.4735, 0.2719], ["Al", "1a", 0.5468, 0.1621, 0.6126], ["Al", "1a", 0.5761, 0.4671, 0.8889], ["Al", "1a", 0.6324, 0.7894, 0.1593], ["Al", "1a", 0.9353, 0.5185, 0.5815], ["B", "1a", 0.1979, 0.5995, 0.776], ["B", "1a", 0.1992, 0.2542, 0.4373], ["B", "1a", 0.2004, 0.0941, 0.2752], ["B", "1a", 0.2019, 0.7592, 0.937], ["B", "1a", 0.2172, 0.1105, 0.5482], ["B", "1a", 0.2188, 0.3628, 0.7995], ["B", "1a", 0.2232, 0.6151, 0.0529], ["B", "1a", 0.2274, 0.8638, 0.2995], ["B", "1a", 0.2281, 0.3693, 0.9685], ["B", "1a", 0.2344, 0.8672, 0.4652], ["B", "1a", 0.3488, 0.6086, 0.9294], ["B", "1a", 0.3526, 0.1099, 0.4249], ["B", "1a", 0.3669, 0.2791, 0.7083], ["B", "1a", 0.3701, 0.6805, 0.682], ["B", "1a", 0.3739, 0.5197, 0.5263], ["B", "1a", 0.3762, 0.0214, 0.025], ["B", "1a", 0.3774, 0.1826, 0.1871], ["B", "1a", 0.3802, 0.7884, 0.215], ["B", "1a", 0.3982, 0.2839, 0.0532], ["B", "1a", 0.4033, 0.7838, 0.5495], ["B", "1a", 0.5108, 0.5202, 0.6801], ["B", "1a", 0.5129, 0.024, 0.1822], ["B", "1a", 0.5598, 0.1909, 0.9693], ["B", "1a", 0.561, 0.9393, 0.7199], ["B", "1a", 0.5626, 0.4447, 0.2223], ["B", "1a", 0.5671, 0.696, 0.4698], ["B", "1a", 0.5693, 0.1789, 0.8086], ["B", "1a", 0.5742, 0.6904, 0.3127], ["B", "1a", 0.615, 0.7783, 0.9617], ["B", "1a", 0.6284, 0.7738, 0.8011], ["B", "1a", 0.6291, 0.0252, 0.0503], ["B", "1a", 0.6293, 0.5279, 0.5522], ["B", "1a", 0.6305, 0.2839, 0.4625], ["B", "1a", 0.6322, 0.2749, 0.3027], ["B", "1a", 0.6756, 0.4427, 0.0924], ["B", "1a", 0.6859, 0.9451, 0.5922], ["B", "1a", 0.7934, 0.1836, 0.2201], ["B", "1a", 0.7932, 0.6864, 0.7213], ["B", "1a", 0.8156, 0.6783, 0.0614], ["B", "1a", 0.817, 0.4464, 0.2461], ["B", "1a", 0.8176, 0.2852, 0.0857], ["B", "1a", 0.8203, 0.1878, 0.5577], ["B", "1a", 0.8214, 0.9491, 0.7465], ["B", "1a", 0.8233, 0.7883, 0.5873], ["B", "1a", 0.8383, 0.3596, 0.8433], ["B", "1a", 0.8434, 0.857, 0.3473], ["B", "1a", 0.9627, 0.6016, 0.8064], ["B", "1a", 0.9638, 0.098, 0.3051], ["B", "1a", 0.9706, 0.1025, 0.4728], ["B", "1a", 0.9721, 0.6039, 0.9727], ["B", "1a", 0.973, 0.3541, 0.7245], ["B", "1a", 0.9759, 0.8536, 0.2232], ["B", "1a", 0.9925, 0.2123, 0.8349], ["B", "1a", 0.9939, 0.3741, 0.9964], ["B", "1a", 0.9954, 0.7096, 0.3352], ["B", "1a", 0.9984, 0.8654, 0.4956]]}}, "values": {"formation_energy_eV_per_atom": -0.165, "energy_above_hull_meV_per_atom": 0, "cohesive_energy_eV_per_atom": 6.06, "band_gap_eV": 0.97, "density_g_per_cm3": 2.67, "volume_Å3_per_atom": 7.97, "magnetic_order": "none", "dimensions_of_bonding": 3, "is_polar": true, "nearest_neighbours_Å": {"B–B": 1.72, "Al–B": 2.02, "Ca–B": 2.46}, "neighbours": {"Ca1 and Ca2": "16 B at 2.46 to 2.89 Å [2 more B at 3.07 to 3.09 Å]", "Al1 and Al3": "14 B at 2.02 to 2.67 Å [more B from 3.09 Å]", "Al2": "12 B at 2.05 to 2.50 Å [2 more B at 2.77 to 2.78 Å]", "Al4": "10 B (8 at 2.16 to 2.36 and 2 at 2.74 to 2.78 Å) [2 more B at 3.08 to 3.12 Å]", "B1, B5, B6, B10, B20, B23, B24, B38, B44 and B47": "6 B at 1.73 to 1.85 Å and 1 Al at 2.26 to 2.51 Å", "B2, B4, B8, B9, B15, B16, B19, B26, B37, B40, B43, B53 and B55": "6 B at 1.72 to 1.87 Å and 1 Ca at 2.63 to 2.81 Å", "B3, B17, B41 and B54": "6 B at 1.76 to 1.87 Å and 2 Ca at 2.71 to 2.89 Å", "B7, B25, B30, B31, B48, B50 and B52": "6 B at 1.75 to 1.85 Å, 1 Al at 2.34 to 2.61 Å and 1 Ca at 2.75 to 2.88 Å", "B11, B21, B35 and B45": "6 B at 1.77 to 1.84 Å and 2 Al at 2.31 to 2.55 Å", "B12, B22, B36 and B46": "6 B at 1.76 to 1.84 Å and 1 Al at 2.16 to 2.21 Å", "B13 and B27": "4 B (3 at 1.74 to 1.82 and 1 at 2.08 Å) and 2 Al at 2.05 to 2.09 Å", "B14 and B56": "6 B at 1.78 to 1.88 Å and 1 Al at 2.74 to 2.78 Å", "B18 and B28": "4 B (3 at 1.72 to 1.78 and 1 at 2.06 Å), 1 Al at 2.02 to 2.03 Å and 1 Ca at 2.46 Å", "B29 and B39": "4 B (3 at 1.75 to 1.79 and 1 at 2.12 Å), 2 Al at 2.09 to 2.12 Å and 1 Ca at 2.51 to 2.53 Å", "B32 and B51": "6 B at 1.77 to 1.85 Å and 2 Al (1 at 2.21 to 2.23 and 1 at 2.66 to 2.67 Å)", "B33 and B42": "4 B at 1.73 to 2.01 Å and 2 Al at 2.12 to 2.19 Å", "B34 and B49": "6 B at 1.73 to 1.88 Å"}, "shortest_distances_of_other_pairs_Å": {"Al–Al": 3.1, "Ca–Ca": 3.53, "Ca–Al": 3.56}, "lowest_mixture_of_other_formulas": [{"formula": "Al3B28", "space_group": "P1", "share_of_atoms": 0.667, "formation_energy_eV_per_atom": -0.039, "structure_is_by_analogy": true}, {"formula": "CaB6", "space_group": "Pm-3m", "share_of_atoms": 0.226, "formation_energy_eV_per_atom": -0.477, "structure_is_from": "the Materials Project"}, {"formula": "B", "share_of_atoms": 0.107}], "energy_above_that_mixture_meV_per_atom": -31}, "notes_on_the_results": {"notes": ["The relaxed crystal is itself among the listed phases, one built by analogy with a form of MgAl₂B₂₈.", "No moments survive from a start with parallel spins.", "Whether the band gap is direct is left open, since the calculated cell is nearly 2 copies of a smaller one, whose bands it folds together.", "At its size, the gap in r²SCAN is typically 20 to 40% too narrow, by our tests, and can be under half the real one."]}, "run_times": {"relaxation_and_ground_state": ["The learned potential PET-MAD, first guess at the structure, which DFT may not use (62 atoms): 24 s on 4 vCPUs (AMD EPYC).", "r²SCAN single point, 2 runs (62 atoms): 25 s (24 k-points, spin-polarised) and 51 s (100 k-points) on 16 vCPUs (AMD EPYC).", "r²SCAN relaxation (62 atoms, 48 k-points, 7 steps): 46 s on 16 vCPUs (AMD EPYC).", "r²SCAN single point with band energies, 2 runs (62 atoms, 24 k-points): 22 s (bands at 20 k-points) and 49 s (bands at 70 k-points) on 16 vCPUs (AMD EPYC).", "Together these used 53 vCPU-minutes."]}}